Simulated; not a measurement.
{"formula": "LaNi4Al6", "space_group": "P-6m2", "property": "plasma frequency and Fermi velocity", "method": {"name": "r²SCAN", "program": "The DFT code and BoltzTraP2 26.3.1", "known_error": "In our tests on 28 metals, its plasma frequencies missed the measured ones by 13% in the median and were mostly too high, most of all in the magnets Fe and FeSn, at 1.7 and 2.6 times the measured."}, "notes": ["BoltzTraP2 interpolated the bands from 126 irreducible k-points. The sums over the Fermi surface are at 300 K, without spin–orbit coupling. The plasma frequency is Drude's, unscreened. All electrons are taken to have one mean free path λ, which isn't calculated. Correlations that make electrons heavier are left out."], "values": {"plasma_frequency_eV": 4.34, "rms_fermi_velocity_1e5_m_per_s": 4.63, "resistivity_times_mean_free_path_1e-16_ohm_m2": 13.5, "lowest_plasma_frequency_eV": 3.51, "highest_plasma_frequency_eV": 5.65, "resistivity_times_mean_free_path_along_best_axis_1e-16_ohm_m2": 8.08, "resistivity_times_mean_free_path_along_worst_axis_1e-16_ohm_m2": 20.2}, "structure": {"cell": {"a": 6.93, "c": 3.969}, "sites": [["La", "1a", 0, 0, 0], ["Ni", "1c", "1/3", "2/3", 0], ["Ni", "3k", 0.7884, 0.2116, 0.5], ["Al", "3j", 0.533, 0.467, 0], ["Al", "3k", 0.2036, 0.7964, 0.5]], "relaxed_in": "r²SCAN", "starting_structure": "a calculated one from the Alexandria database"}, "ground_state": {"method": "r²SCAN", "program": "dft", "energy_above_hull_meV_per_atom": 65, "magnetic_order": "none"}, "notes_on_the_results": {"notes": ["The plasma frequency is 3.51 eV in the ab plane and 5.65 along c, with a root mean square of 4.34. On their own k-mesh, these sums have 0.50 states per eV and atom at the Fermi level.", "The resistivity times λ is 20.2 × 10⁻¹⁶ Ω m² in the ab plane and 8.08 along c, with a harmonic mean of 13.5."]}, "run_times": {"this_property": ["r²SCAN single point with band energies (11 atoms, 360 k-points, bands at 56 k-points): 27 s on 4 vCPUs (AMD EPYC).", "r²SCAN single point with band energies, 2 runs (11 atoms, 360 k-points): 13 s (bands at 126 k-points) and 20 s (bands at 320 k-points) on 16 vCPUs (AMD EPYC).", "BoltzTraP2, band interpolation and Boltzmann transport, 2 runs (11 atoms, 6 bands): 7 s (56 irreducible k-points) and 8 s (126 irreducible k-points) on 4 vCPUs (AMD EPYC).", "Together these used 12 vCPU-minutes."]}}